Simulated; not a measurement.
{"formula": "RbAgSO4", "space_group": "P31c", "property": "refractive index and optical absorption", "method": {"name": "r²SCAN by independent particles, moved to HSE06's gap, without excitons, local fields, phonons or spin–orbit coupling", "program": "dft", "known_error": "In our tests on 54 crystals with direct gaps over 1.2 eV, it missed the refractive index measured below the gap by 3% on average, while Abbe numbers were about a quarter too high, and absorption near the edge was often only half the measured."}, "notes": ["The remaining notes are on the crystal's structure and ground state.", "r²SCAN puts Cu's and Ag's filled d levels too high, so such a compound's gap is typically 0.8 to 1.5 eV too narrow, and can close."], "values": {"refractive_index_at_long_wavelengths": 1.6, "electronic_permittivity": 2.56, "refractive_index_at_589_nm": 1.61, "refractive_index_at_589_nm_by_polarisation": {"across c": 1.62, "along c": 1.61}, "birefringence_at_long_wavelengths": 0.01, "birefringence_at_589_nm": 0.011, "abbe_number": 62, "onset_of_direct_absorption_at_1_per_μm_eV": 5.41, "onset_above_band_gap_eV": 0.86, "onset_of_direct_absorption_at_10_per_μm_eV": 6.49, "direct_absorption_at_589_nm_per_μm": 0, "efficiency_of_an_ideal_solar_cell_0.5_μm_thick_by_direct_absorption_percent": 0.0}, "structure": {"cell": {"a": 5.504, "c": 9.196}, "sites": [["Rb", "2a", 0, 0, 0], ["Ag", "2b", "1/3", "2/3", 0.2265], ["S", "2b", "1/3", "2/3", 0.7988], ["O", "2b", "1/3", "2/3", 0.9593], ["O", "6c", 0.1095, 0.3896, 0.744]], "relaxed_in": "r²SCAN", "starting_structure": "a calculated one, made by putting other elements into a structure from the Materials Project or the Crystallography Open Database and relaxing it with the learned potential PET-OMat"}, "ground_state": {"method": "r²SCAN", "program": "dft", "energy_above_hull_meV_per_atom": 16, "magnetic_order": "none"}, "notes_on_the_results": {"notes": ["Every transition is moved up by 1.33 eV, which makes the least direct gap 4.95 eV, as in HSE06. The band gap in HSE06 is 4.55 eV, and without phonons nothing is absorbed between the two.", "The transition across r²SCAN's least direct gap, at Γ, is weak: its Kane energy 2|p|²/m is 0.01 eV, as a mean over polarisations (0.02 across c and 0.00 along c). That is summed over the 2 transitions within about 0.03 eV of the lowest. The first transition at that point whose mean Kane energy is 1 eV or more lies 2.72 eV higher.", "Direct absorption that is under 1 per μm, but can still matter in a thick piece, begins at the least direct gap of 4.95 eV.", "Some polarisation reaches 1 per μm at 5.34 eV, and at 5.75 eV all of them do, a spread of 0.42 eV. By axis, it is first reached at 5.34 eV across c and 5.75 eV along c.", "Up to 12 eV, the mean ε₂, smoothed by 0.1 eV, has peaks of 0.47 at 6.4 eV, 2.2 at 8.8 eV, 2.4 at 9.7 eV and 2.6 at 11.2 eV.", "The onsets share the error of HSE06's gap. In our tests on crystals other than halides to which it gave 4 to 6 eV, HSE06 missed 14 measured band gaps by 0.4 eV on average, nearly always too narrow, and 28 edges of absorption by as much, either way."]}, "run_times": {"this_property": ["HSE06 single point (14 atoms, 32 k-points): 10 s on 16 vCPUs (AMD EPYC).", "r²SCAN single point with independent-particle optics (14 atoms, 75 k-points, 107 bands, k·p interpolation between the k-points): 59 s on 4 vCPUs (Intel Xeon).", "r²SCAN single point with independent-particle optics (14 atoms, 75 k-points, 1 k-point for the optics, 27 empty bands): 29 s on 4 vCPUs (Intel Xeon).", "Together these used 8.5 vCPU-minutes."]}}